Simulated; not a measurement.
{"property": "binding energies and charge levels of a defect pair", "host": "orthorhombic Si₂N₂O", "formula": "Si2N2O", "space_group": "Cmc2_1", "defect": "O on a site of N next to a vacancy of Si", "symbol": "O_N–v_Si", "method": "The defects' values and the gaps are calculated by DFT, and not measured. The main ones are the hybrid HSE06's, with PBE0's and r²SCAN's beside them where those were obtained. The program is the DFT code, a plane-wave PAW code, at 420 eV, with one mean-value k-point in each supercell. In every functional the cell is held at r²SCAN's lattice, and the host's sites and the distances between them are r²SCAN's. At each charge r²SCAN relaxed many starts in the small cell (sites, bonds made or broken, spins and random moves), and the best of those in the main cell. HSE06 then relaxed the best few at the charges that might be stable, with further starts where a carrier might settle on one atom. PBE0, whose gap is wider, relaxed HSE06's lowest states again. Charged cells have Kumagai and Oba's correction (Phys. Rev. B 89, 195205), by our own code, with the static permittivity. Band edges are the perfect crystal's in the same functional, a hybrid's from a coarse mesh plus r²SCAN's change to a fine one, and they aren't shifted to the measured gap. As a check of the size, r²SCAN's lowest structures were relaxed again in the large cell. There is no spin–orbit coupling, dispersion term or vibrational energy. Each run's spin is collinear and fixed. Open shells with no net spin were tried only on dangling bonds in a covalent crystal, or where some moments had turned over by themselves. Holes on separate anions were mostly tried only with parallel spins, so their net spin is undecided.", "known_error": "Against 60 measured levels of pairs, most of them in Si and none a deep one in an oxide, this method's HSE06 missed by 0.09 eV on average and by at most 0.42, so close levels or spins may be in the wrong order, and 14 of the 60 came out metastable or at or beyond a band's edge. Against 18 measured binding energies HSE06 missed by 0.21 eV on average and by at most 0.74, nearly always binding too strongly. Other functionals' values weren't checked against measurements. Levels in wide-gap oxides and nitrides are probably less sure, since they move with the share of exact exchange. The large cell moved about 95% of r²SCAN's levels and bindings by 0.09 eV or less, though it tends to move a layered host's further. Searching 61 defects again, with three times the random moves, found a lower state in HSE06 for 5 of them, by 0.2 to 0.5 eV, and at 7 of 183 stable charges.", "definitions": "The two parts are nearest neighbours of their kinds of site, and an interstitial lies beside its partner or on an atom beside it. A binding energy is the separate parts' energy less the pair's, so it's positive where they attract. At a fixed charge the parts share it in the cheapest way that their counted states allow, which may leave a hole (h⁺) or an electron (e⁻) to the crystal. At a given Fermi level each has its own stable charge, and electrons come and go at that level. A neutral defect is the lowest of its neutral state and its charged ones with their carriers given to the crystal, at the band's edge or self-trapped. Each charge has the lowest sites, shape and spin that were found for it, so a level may join states on unlike sites. Levels are thermodynamic. Stable charges, structures and unlabelled values are HSE06's. A level at or just beyond an edge is of a localised state, and may lie inside the real gap, above all where HSE06's is too narrow. Another functional's values are for the same charges, from its own valence band, and may lie outside its own gap. They're left out where no such state was obtained in it, or its lowest isn't counted. A state isn't counted if a carrier has over 30% of its weight spread on the far half of the atoms, so shallow, hydrogen-like levels are missing, and such a donor or acceptor shows as charged across the gap. Nor is one in which the host breaks down at an extreme charge, by joining its anions with more holes than the parts bring or by further atoms leaving their sites, though most that have a milder charge's shape do count, as do most pairs with v_O at +2. Such states weren't searched in full. A state's energy is its cell's less the perfect cell's, with its electrons exchanged at the valence band's top and no reservoir for its atoms. Its nearest atoms are in Å from its middle. An atom's moment is the spin in its share of the cell, which can be a neighbour's dangling bond's. A small v is a vacancy.", "notes_with_values_in_HSE06_unless_they_name_another_method": ["Some of these results are doubtful; see the notes after them."], "band_gap_eV": {"HSE06": 6.61, "PBE0": 7.36, "r2SCAN": 5.61}, "binding_energies": {"at_fixed_charge": [{"reaction": "O_N(+1) + v_Si(0) → O_N–v_Si(+1)", "binding_eV": {"HSE06": 1.75, "PBE0": 1.75, "r2SCAN": 1.67, "r2SCAN_in_the_large_cell": 1.69}}, {"reaction": "O_N(+1) + v_Si(-1) → O_N–v_Si(0)", "binding_eV": {"HSE06": 3.29, "PBE0": 3.28, "r2SCAN": 3.2, "r2SCAN_in_the_large_cell": 3.2}}, {"reaction": "O_N(+1) + v_Si(-2) → O_N–v_Si(-1)", "binding_eV": {"HSE06": 3.73, "PBE0": 3.73, "r2SCAN": 3.63, "r2SCAN_in_the_large_cell": 3.76}}, {"reaction": "O_N(+1) + v_Si(-3) → O_N–v_Si(-2)", "binding_eV": {"HSE06": 4.4, "PBE0": 4.4, "r2SCAN": 4.33, "r2SCAN_in_the_large_cell": 4.36}}, {"reaction": "O_N(+1) + v_Si(-4) → O_N–v_Si(-3)", "binding_eV": {"HSE06": 5.53, "PBE0": 5.53, "r2SCAN": 5.47, "r2SCAN_in_the_large_cell": 5.54}}], "by_fermi_level_in_HSE06": [{"fermi_level": "the valence band's top", "reaction": "O_N(+1) + v_Si(+1) + e⁻ → O_N–v_Si(+1)", "doubt": "Undecided, since in HSE06 it would move by +0.8 eV with the rearranged states that aren't counted.", "binding_eV": {"HSE06": 0.51}}, {"fermi_level": "mid-gap", "reaction": "O_N(+1) + v_Si(-2) + e⁻ → O_N–v_Si(-2)", "binding_eV": {"HSE06": 3.9}}, {"fermi_level": "the conduction band's bottom", "reaction": "O_N(-3) + v_Si(-4) → O_N–v_Si(-3) + 4 e⁻", "binding_eV": {"HSE06": 0.61}}], "between_neutral_defects_in_HSE06": {"binding_eV": {"HSE06": 5.07}, "with_their_carriers_in_the_crystal": []}}, "stable_charges_in_HSE06": [1, 0, -1, -2, -3], "charge_transition_levels": [{"transition": "(+1/0)", "above_valence_band_eV": {"HSE06": 1.35, "PBE0": 1.74, "r2SCAN": 0.57, "r2SCAN_in_the_large_cell": 0.51}, "below_conduction_band_in_HSE06_eV": 5.26}, {"transition": "(0/-1)", "above_valence_band_eV": {"HSE06": 1.99, "PBE0": 2.38, "r2SCAN": 1.35, "r2SCAN_in_the_large_cell": 1.36}, "below_conduction_band_in_HSE06_eV": 4.62}, {"transition": "(-1/-2)", "above_valence_band_eV": {"HSE06": 3.13, "PBE0": 3.51, "r2SCAN": 2.1, "r2SCAN_in_the_large_cell": 2.18}, "below_conduction_band_in_HSE06_eV": 3.47}, {"transition": "(-2/-3)", "above_valence_band_eV": {"HSE06": 3.37, "PBE0": 3.75, "r2SCAN": 2.8, "r2SCAN_in_the_large_cell": 2.83}, "below_conduction_band_in_HSE06_eV": 3.24}], "parts_alone": {"O_N": {"stable_charges_in_HSE06": [1, -1, -3], "charge_transition_levels": [{"transition": "(+1/-1)", "above_valence_band_eV": {"HSE06": 4.56, "PBE0": 4.95, "r2SCAN": 3.88, "r2SCAN_in_the_large_cell": 3.87}, "below_conduction_band_in_HSE06_eV": 2.05}, {"transition": "(-1/-3)", "above_valence_band_eV": {"HSE06": 6.2, "PBE0": 6.59, "r2SCAN": 5.52, "r2SCAN_in_the_large_cell": 5.56}, "below_conduction_band_in_HSE06_eV": 0.41}], "levels_of_metastable_charges_between": [{"transition": "(+1/0)", "above_valence_band_eV": {"HSE06": 4.67, "PBE0": 5.06, "r2SCAN": 3.91, "r2SCAN_in_the_large_cell": 3.9}, "below_conduction_band_in_HSE06_eV": 1.94}, {"transition": "(0/-1)", "above_valence_band_eV": {"HSE06": 4.44, "PBE0": 4.84, "r2SCAN": 3.85, "r2SCAN_in_the_large_cell": 3.84}, "below_conduction_band_in_HSE06_eV": 2.17}, {"transition": "(-1/-2)", "above_valence_band_eV": {"HSE06": 6.38, "PBE0": 6.78, "r2SCAN": 5.7, "r2SCAN_in_the_large_cell": 5.75}, "below_conduction_band_in_HSE06_eV": 0.22}, {"transition": "(-2/-3)", "above_valence_band_eV": {"HSE06": 6.01, "PBE0": 6.4, "r2SCAN": 5.34, "r2SCAN_in_the_large_cell": 5.36}, "below_conduction_band_in_HSE06_eV": 0.6}]}, "v_Si": {"stable_charges_in_HSE06": [1, 0, -2, -3, -4], "charge_transition_levels": [{"transition": "(+1/0)", "above_valence_band_eV": {"HSE06": 1.24, "r2SCAN": 0.6}, "below_conduction_band_in_HSE06_eV": 5.36}, {"transition": "(0/-2)", "above_valence_band_eV": {"HSE06": 2.66, "PBE0": 3.05, "r2SCAN": 1.94, "r2SCAN_in_the_large_cell": 1.97}, "below_conduction_band_in_HSE06_eV": 3.95}, {"transition": "(-2/-3)", "above_valence_band_eV": {"HSE06": 3.8, "PBE0": 4.19, "r2SCAN": 2.8, "r2SCAN_in_the_large_cell": 2.78}, "below_conduction_band_in_HSE06_eV": 2.81}, {"transition": "(-3/-4)", "above_valence_band_eV": {"HSE06": 4.49, "PBE0": 4.88, "r2SCAN": 3.93, "r2SCAN_in_the_large_cell": 4.0}, "below_conduction_band_in_HSE06_eV": 2.11}], "levels_of_metastable_charges_between": [{"transition": "(0/-1)", "above_valence_band_eV": {"HSE06": 2.88, "PBE0": 3.27, "r2SCAN": 2.1, "r2SCAN_in_the_large_cell": 2.02}, "below_conduction_band_in_HSE06_eV": 3.73}, {"transition": "(-1/-2)", "above_valence_band_eV": {"HSE06": 2.44, "PBE0": 2.82, "r2SCAN": 1.78, "r2SCAN_in_the_large_cell": 1.92}, "below_conduction_band_in_HSE06_eV": 4.17}]}}, "states": [{"method": "HSE06", "charge": 1, "stable_for_fermi_levels_eV": [0.0, 1.35], "net_spin_μB": 0, "structure": "One N lies between the sites, with 1 N at 1.25 Å and 1 O at 1.30 Å. One O lies on a 3-fold site of N, with 2 Si at 1.63 to 1.65 Å. A 4-fold site of Si is empty, 1.04 Å from the N and 1.88 Å from the O. A 3-fold site of N is empty, 2.00 Å from the N and 3.01 Å from the O. The two empty sites are 1.72 Å apart. Those two atoms are 2.85 Å apart.", "energy_eV": {"HSE06": 461.496}, "of_which_Kumagai_Oba_correction_eV": 0.162, "nearest_atoms": ["N 0.74 -0.97 0.16", "O -0.80 1.25 1.09", "N 0.00 -1.60 0.96", "O 1.63 -0.19 0.69", "Si 0.11 -1.48 -2.25", "Si -1.01 0.83 -2.25", "Si -1.12 1.06 2.67", "Si -1.07 2.62 0.21"], "next_state_found": {"method": "HSE06", "higher_by_eV": {"HSE06": 0.22}, "net_spin_μB": 0, "structure": "One N lies between the sites, with 1 N at 1.27 Å and 1 O at 1.28 Å. One O lies on a 3-fold site of N, with 2 Si at 1.64 Å. A 4-fold site of Si is empty, 1.27 Å from the N and 1.91 Å from the O. A 3-fold site of N is empty, 2.43 Å from the N and 2.95 Å from the O. The two empty sites are 1.72 Å apart. Those two atoms are 3.01 Å apart."}}, {"method": "HSE06", "charge": 0, "stable_for_fermi_levels_eV": [1.35, 1.99], "net_spin_μB": 1, "structure": "One Si lies between the sites, with 2 O at 1.66 to 1.78 Å and 3 N at 1.81 to 1.94 Å. One O lies on a 3-fold site of N, with 2 Si at 1.62 to 1.63 Å. A 4-fold site of Si is empty, 1.44 Å from the Si and 4.55 Å from the O. A 4-fold site of Si is empty, 1.86 Å from the Si and 1.89 Å from the O. The two empty sites are 2.94 Å apart. Those two atoms are 3.69 Å apart. Of the host's other atoms, these have drawn together: N–N from 2.79 to 1.39 Å. Its largest moments, in μB, are 0.54 on N and 0.34 on N.", "energy_eV": {"HSE06": 462.844}, "of_which_Kumagai_Oba_correction_eV": 0, "nearest_atoms": ["Si 0.56 -1.03 -0.40", "O -0.88 1.79 1.50", "N -0.33 -0.14 -1.87", "O 1.52 0.31 0.27", "N -0.35 -0.71 -3.14", "Si -1.17 1.56 3.08", "Si -1.14 3.16 0.66", "O 1.82 -1.64 -1.29", "N -0.65 -2.47 -0.85", "N -0.15 -1.26 1.25"], "next_state_found": {"method": "HSE06", "higher_by_eV": {"HSE06": 0.09}, "net_spin_μB": 1, "structure": "One Si lies between the sites, with 2 O at 1.63 to 1.65 Å and 2 N at 1.70 to 1.83 Å. One N lies between the sites, with 1 N at 1.38 Å and 2 Si at 1.83 to 1.88 Å. One O lies on a 3-fold site of N, with 2 Si at 1.62 to 1.63 Å. A 4-fold site of Si is empty, 2.22 Å from the Si, 2.80 Å from the N and 1.90 Å from the O. A 4-fold site of Si is empty, 1.13 Å from the Si, 1.10 Å from the N and 4.53 Å from the O. A 3-fold site of N is empty, 1.69 Å from the Si, 1.16 Å from the N and 2.91 Å from the O. Its largest moments, in μB, are 0.51 on N and 0.39 on N."}}, {"method": "HSE06", "charge": -1, "stable_for_fermi_levels_eV": [1.99, 3.13], "net_spin_μB": 0, "structure": "One Si lies between the sites, with 2 O at 1.66 to 1.80 Å and 3 N at 1.81 to 2.01 Å. One O lies on a 3-fold site of N, with 2 Si at 1.62 to 1.63 Å. A 4-fold site of Si is empty, 1.40 Å from the Si and 4.55 Å from the O. A 4-fold site of Si is empty, 1.82 Å from the Si and 1.89 Å from the O. The two empty sites are 2.94 Å apart. Those two atoms are 3.65 Å apart. Of the host's other atoms, these have drawn together: N–N from 2.79 to 1.54 Å.", "energy_eV": {"HSE06": 464.833}, "of_which_Kumagai_Oba_correction_eV": 0.366, "nearest_atoms": ["Si 0.56 -0.96 -0.44", "O -0.88 1.76 1.52", "N -0.26 -0.10 -1.80", "O 1.55 0.33 0.33", "N -0.29 -0.80 -3.18", "Si -1.17 1.54 3.09", "Si -1.13 3.12 0.66", "O 1.85 -1.67 -1.22", "N -0.66 -2.50 -0.86", "N -0.14 -1.26 1.24"], "next_state_found": {"method": "HSE06", "higher_by_eV": {"HSE06": 0.11}, "net_spin_μB": 0, "structure": "One Si lies between the sites, with 2 O at 1.64 to 1.68 Å and 2 N at 1.73 to 1.77 Å. One N lies between the sites, with 1 N at 1.52 Å and 2 Si at 1.72 to 1.76 Å. One O lies on a 3-fold site of N, with 2 Si at 1.62 to 1.63 Å. A 4-fold site of Si is empty, 1.90 Å from the Si, 2.74 Å from the N and 1.95 Å from the O. A 4-fold site of Si is empty, 1.34 Å from the Si, 5.19 Å from the N and 3.63 Å from the O. A 3-fold site of N is empty, 3.47 Å from the Si, 1.06 Å from the N and 2.99 Å from the O. Of the host's other atoms, these have drawn together: N–Si from 3.21 to 1.77 Å and Si–Si from 2.96 to 2.44 Å. Of the host's other atoms, these have drawn apart: Si–N from 1.72 to 2.61 Å."}}, {"method": "HSE06", "charge": -2, "stable_for_fermi_levels_eV": [3.13, 3.37], "net_spin_μB": 1, "structure": "One Si lies between the sites, with 2 O at 1.64 to 1.67 Å and 2 N at 1.66 to 1.75 Å. One O lies 0.30 Å from a 3-fold site of N, with 2 Si at 1.61 to 1.62 Å. A 4-fold site of Si is empty, 2.04 Å from the Si and 2.02 Å from the O. A 4-fold site of Si is empty, 1.24 Å from the Si and 3.67 Å from the O. The two empty sites are 2.94 Å apart. Those two atoms are 3.01 Å apart. Its largest moments, in μB, are 0.67 on N and 0.18 on N.", "energy_eV": {"HSE06": 467.965}, "of_which_Kumagai_Oba_correction_eV": 1.227, "nearest_atoms": ["Si 0.75 0.57 0.49", "O -0.99 -1.72 -0.41", "Si -1.20 -1.46 1.17", "Si -1.21 -3.08 -1.26", "O 1.76 1.59 1.30", "N -0.31 1.24 -0.59", "O 1.75 -0.38 -0.44", "N -0.07 -0.33 1.76", "N -0.20 -0.08 -2.98", "N -0.96 2.65 1.90"], "next_state_found": {"method": "HSE06", "higher_by_eV": {"HSE06": 0.1}, "net_spin_μB": 1, "structure": "One Si lies between the sites, with 2 O at 1.65 to 1.67 Å and 2 N at 1.67 to 1.73 Å. One O lies on a 3-fold site of N, with 2 Si at 1.62 to 1.63 Å. A 4-fold site of Si is empty, 2.04 Å from the Si and 1.93 Å from the O. A 4-fold site of Si is empty, 1.26 Å from the Si and 4.57 Å from the O. The two empty sites are 2.94 Å apart. Those two atoms are 3.85 Å apart. Its largest moments, in μB, are 0.79 on N."}}, {"method": "HSE06", "charge": -3, "stable_for_fermi_levels_eV": [3.37, 6.61], "net_spin_μB": 0, "structure": "One Si lies between the sites, with 3 O at 1.60 to 1.67 Å and 1 N at 1.74 Å. One O lies on a 3-fold site of N, with 2 Si at 1.60 Å. A 4-fold site of Si is empty, 1.23 Å from the Si and 1.76 Å from the O. A 4-fold site of Si is empty, 2.00 Å from the Si and 1.80 Å from the O. The two empty sites are 2.94 Å apart. Those two atoms are 1.60 Å apart.", "energy_eV": {"HSE06": 471.33}, "of_which_Kumagai_Oba_correction_eV": 2.574, "nearest_atoms": ["Si -0.52 0.21 0.52", "O 0.41 -0.60 -0.51", "Si 1.30 -1.73 -1.19", "O -1.56 -0.83 1.28", "O -1.55 1.10 -0.44", "N 0.29 1.04 1.80", "N 1.18 -1.92 1.97", "N 0.27 0.91 -3.08", "N 1.20 2.34 -0.45"], "next_state_found": {"method": "HSE06", "higher_by_eV": {"HSE06": 0.67}, "net_spin_μB": 0, "structure": "One O lies on a 3-fold site of N, with 2 Si at 1.61 Å. A 4-fold site of Si is empty, 1.94 Å from the O."}}, {"method": "HSE06", "charge": -4, "stable_for_fermi_levels_eV": null, "net_spin_μB": 1, "structure": "One Si lies between the sites, with 3 O at 1.62 to 1.66 Å and 1 N at 1.73 Å. One O lies between the sites, with 2 Si at 1.62 to 1.71 Å. One O lies on a 3-fold site of N, with 2 Si at 1.60 to 1.62 Å. A 2-fold site of O is empty, 2.33 Å from the Si, 1.04 Å from the O and 2.78 Å from the O. A 4-fold site of Si is empty, 2.20 Å from the Si, 2.04 Å from the O and 1.84 Å from the O. A 4-fold site of Si is empty, 1.05 Å from the Si, 2.66 Å from the O and 1.70 Å from the O. Its largest moments, in μB, are 0.56 on Si and 0.11 on O.", "energy_eV": {"HSE06": 479.06}, "of_which_Kumagai_Oba_correction_eV": 4.406}], "search": {"charges_tried": [-5, -4, -3, -2, -1, 0, 1, 2, 3], "r2SCAN_relaxations_in_the_small_cell": 538, "r2SCAN_relaxations_in_the_main_cell": 65, "HSE06_relaxations": 41}, "host_crystal": {"lattice": "relaxed in r²SCAN", "primitive_cell_Å": ["0.0000 0.0000 4.8561", "4.4422 2.7507 0.0000", "-4.4422 2.7507 0.0000"], "atoms_Å": ["Si -2.8714 3.5795 4.8557", "Si 2.8714 1.9219 2.4276", "Si 2.8714 3.5795 4.8557", "Si -2.8714 1.9219 2.4276", "O 0.0000 1.1598 0.2482", "O 0.0000 4.3416 2.6763", "N -2.5025 3.4336 3.1812", "N 2.5025 2.0679 0.7531", "N 2.5025 3.4336 3.1812", "N -2.5025 2.0679 0.7531"], "static_permittivity_in_r2SCAN_xx_yy_zz": [5.3, 6.1, 6.4], "supercells": {"small": {"atoms": 80, "nearest_image_Å": 10.4}, "main": {"atoms": 160, "nearest_image_Å": 13.5, "matrix": [[-2, 2, 1], [-2, -2, -1], [0, -2, 1]], "k_point": [0.23, 0.27, -0.25]}, "large": {"atoms": 320, "nearest_image_Å": 17.2}}}, "notes_on_the_results": {"notes_with_values_in_HSE06_unless_they_name_another_method": ["O_N–v_Si(-3) has a charge correction of 2.6 eV, so its energy is less sure.", "In r²SCAN, at some Fermi levels, the atoms of O_N–v_Si are lower as another defect of charge +3, which isn't counted. There: One N lies between the sites, with 2 N at 1.25 to 1.34 Å. One O lies on a 3-fold site of N, with 2 Si at 1.64 Å. One O lies on a 3-fold site of N, with 3 Si at 1.77 to 1.80 Å. One N lies 0.64 Å from a 2-fold site of O, with 1 N at 1.25 Å and 1 Si at 1.72 Å. A 4-fold site of Si is empty, 1.10 Å from the N, 1.90 Å from the O and 4.00 Å from the O. A 3-fold site of N is empty, 1.88 Å from the N, 2.99 Å from the O and 4.87 Å from the O. The two empty sites are 1.72 Å apart.", "O_N–v_Si(+2) has a state in which atoms of the host have joined or left their sites to take the further holes, which isn't counted. It would lie under the less positive charges for a Fermi level below 0.80 eV.", "O_N(-3) has more electrons than such parts usually hold, near the conduction band, so some may be the host's own.", "v_Si(+1) wasn't searched in full, and its shape wasn't carried to further charges or to pairs, so a pair's binding against it may be too weak.", "v_Si(-2) has more of the host's atoms off their sites than at -4, so its further carriers may be held by the rearranged host as much as by the defect.", "v_Si(-3) has a charge correction of 2.6 eV, so its energy is less sure.", "v_Si(-4) has a charge correction of 4.5 eV, so its energy is less sure.", "v_Si(-4) fits a point charge poorly, so its correction may be off by 0.2 eV, by a rough estimate.", "In r²SCAN, at some Fermi levels, the atoms of v_Si are lower as another defect of charge +2, which isn't counted. There: One N lies 0.82 Å from a 4-fold site of Si, with 2 N at 1.31 to 1.34 Å. A 3-fold site of N is empty, 1.85 Å from the N. Of the host's other atoms, these have drawn together: N–Si from 3.23 to 2.08 Å."]}, "run_times": ["search of many r²SCAN relaxations, four at a time, in the small cell, 16 runs (79 to 80 atoms): 97 to 2,286 s each on 16 vCPUs (AMD EPYC).", "r²SCAN relaxation, in the main cell, 66 runs: 28 to 208 s each on 8 vCPUs (AMD EPYC, Intel Xeon).", "HSE06 band edges, in the primitive cell (10 atoms): 25 s on 32 vCPUs (AMD EPYC).", "r²SCAN band edges, in the primitive cell, 2 runs (10 atoms): 5 to 22 s each on 32 vCPUs (AMD EPYC).", "HSE06 relaxation, in the main cell, 42 runs: 5 to 21 s each on one H100.", "r²SCAN relaxation, in the large cell, 6 runs: 4 to 8 s each on one H100.", "PBE0 relaxation, in the main cell, 6 runs: 5 to 9 s each on one H100.", "PBE0 band edges, in the primitive cell (10 atoms): 18 s on 32 vCPUs (AMD EPYC)."]}